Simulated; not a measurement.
{"material": "amorphous SiO₂/largely crystalline HfO₂ with an oxide layer of Pr, at 3.6×10¹⁴ cations/cm²", "family": "thinner and thicker dipole layers between amorphous silica and largely crystalline hafnia", "design": {"dopant": "Pr", "codopant": null, "share": 50, "cations": 4}, "added_cations_1e14_per_cm2": {"Pr": 3.63}, "method": "Learned potentials made this structure. NEP89 quenched the two films, and PET-MAD relaxed them, and then, with every mass set to 25 u, melted the middle of the stack at 5000 K, held it at 3200 K for 4.5 ps, cooled it to 1400 K in 9 ps and then to 100 K, and relaxed it. r²SCAN in our DFT code at 500 eV (PAW, Γ point, dipole correction) then relaxed it for up to 12 steps, towards 0.12 eV/Å. Atoms tagged 0 stayed where the potentials put them, and those tagged 2 moved as one body. The undoped stacks' and crystalline oxides' values were calculated beforehand in our DFT code, with the same PAW files. A threshold shift is the vacuum step of a blank, which is the same stack with a layer of HfO₂, less this stack's. The learned potential is poor for open 4f shells, so it melted La in place of Pr, and only the DFT relaxation tells the two apart. There Pr is trivalent, with its 4f electrons held in the core, so their levels are left out of the gap. The blank's layer has as many cations as this one. What HSE06 adds to the blank is taken from a blank with eight. No cell was tested for whether bonds still join the silica to the hafnia.", "check_against_measurements": "At this dose the method failed its check. With La, Al and Y, mean shifts from the blank were 0.165 V off, where predicting no shift gives 0.166, though the three came out in the measured order. From the stack with no layer, which wasn't the check's zero, they were 0.05 V off. The measured values were interpolated or scaled from other doses, and the other elements and quantities are unchecked at this one. No measured shift was compared for Pr.", "limits": "There is no silicon channel, gate metal or fixed charge, and the layer was put at the interface by hand. The potentials have no explicit long-range electrostatics. PET-MAD's energies favour large dipoles more than r²SCAN's do, so it probably exaggerates differences between layers. The slab's free faces can set its gap. The melt's height is fixed by an assumed volume for each oxide, which the added thickness mostly repeats.", "note": "This is one small glass. Its step scatters from glass to glass by 0.6 to 1.2 V, depending on the layer, so only the mean of many is a prediction. A state's shares are as our DFT code divides it among the atoms, and another division would give other shares.", "caution": "Some of these results are doubtful; see the notes after them.", "zero_of_the_shifts": "The blank only adds HfO₂ to HfO₂, which should shift nothing, yet its vacuum step lies 0.21 ± 0.05 V from that of the stack with no layer, for an unknown cause. So the zero of these shifts is unsure by about that much, and those from the blank were mostly more negative than the measured ones.", "threshold_shift_of_all_cells_V": {"mean": -0.309, "standard_error": 0.072, "cells": 127, "mean_from_the_stack_with_no_layer": -0.095}, "r2SCAN": {"vacuum_step_hafnia_less_silica_eV": -1.424, "slab_gap_eV": 4.178, "highest_filled_state_shares": {"O": 0.94, "Si": 0.01, "Hf": 0.02, "Pr": 0.03}, "lowest_empty_state_shares": {"O": 0.4, "Si": 0.0, "Hf": 0.6, "Pr": 0.0}, "threshold_shift_V": 0.425, "largest_force_left_eV_per_angstrom": 0.064, "dopants": {"Pr": {"effective_coordination_number": 5.3, "oxygen_bond_angstrom": 2.382, "share_of_its_oxygens_on_Si": 0.47, "share_of_its_oxygens_on_Hf": 0.58}}, "Si_O_Si_bridges": 44, "oxygens_on_one_Si": 8, "O_O_bonds": 0}, "structure_from_the_learned_potentials": {"cell_angstrom": [10.5, 10.5, 28.0], "elements": "O O Si O O O O Si Si O O Si O O O Si O O Si Si Si O O Si O O O Si O O Si Si O O O O O Si Si O O O Si Si O O Si O O Si O O O O O O O O O Si O Si Si O O O O Si Si O O Si O Hf O Hf O Hf Hf O O Hf Hf O O O O Hf O O O O O O O Hf O Hf O Hf O Hf O O Hf O O Hf O O O Hf O Hf O O O O O Hf O O O Hf O O O O Hf Hf O Hf Hf Hf O O O Hf O O O O O Hf O Pr Pr O O O O Pr O Pr", "tags": "0111010001010011100100100000110011000100101011101110101000011010111101111122111211212222112221121111121221112222222211111211121212211212222112221111111111", "positions_angstrom": [[2.293, 9.936, 7.2], [7.79, 1.163, 10.092], [6.929, 8.81, 13.898], [2.328, 2.252, 12.746], [10.026, 10.475, 7.406], [9.376, 6.164, 12.407], [7.614, 9.796, 6.097], [3.198, 8.731, 6.606], [0.568, 2.601, 8.674], [3.583, 1.767, 14.996], [9.346, 1.275, 5.309], [4.827, 10.175, 11.966], [1.461, 1.271, 8.681], [9.196, 4.045, 5.44], [4.58, 3.81, 12.578], [6.844, 5.496, 9.615], [6.43, 8.092, 15.303], [6.15, 9.936, 8.252], [1.002, 10.329, 8.1], [3.752, 2.524, 12.023], [3.392, 6.002, 7.482], [3.493, 7.612, 7.759], [4.712, 1.255, 12.437], [0.441, 7.893, 5.806], [5.853, 1.203, 6.291], [0.282, 7.858, 7.447], [1.754, 5.787, 7.549], [6.083, 5.442, 6.748], [7.451, 7.769, 12.771], [5.601, 10.287, 10.584], [0.398, 6.431, 8.258], [9.341, 2.633, 6.229], [7.752, 6.619, 10.342], [3.606, 2.756, 10.414], [2.081, 8.043, 5.534], [0.166, 2.857, 7.132], [4.703, 9.292, 6.124], [3.005, 4.123, 9.714], [6.062, 10.117, 6.636], [10.09, 9.16, 5.225], [4.663, 6.373, 12.893], [6.029, 2.026, 8.752], [4.477, 5.264, 11.782], [9.2, 10.286, 6.0], [0.897, 9.452, 9.507], [1.508, 3.8, 9.247], [2.334, 8.98, 13.033], [9.614, 5.577, 7.662], [1.916, 10.374, 13.817], [2.184, 1.446, 14.188], [9.808, 2.632, 9.676], [6.267, 6.156, 8.191], [3.056, 5.215, 10.952], [4.55, 5.86, 6.281], [3.399, 9.466, 11.878], [10.116, 6.56, 5.294], [7.469, 5.895, 5.975], [5.995, 3.833, 6.752], [8.076, 2.392, 7.209], [6.424, 0.578, 9.427], [5.528, 9.455, 13.227], [9.087, 5.544, 6.086], [8.306, 2.759, 10.301], [3.85, 4.76, 8.452], [1.191, 8.307, 12.019], [9.368, 8.498, 11.002], [5.624, 5.272, 10.659], [0.418, 8.333, 10.556], [6.465, 2.39, 7.234], [7.61, 4.062, 9.468], [0.526, 6.839, 9.813], [8.511, 7.264, 11.625], [6.313, 4.588, 19.031], [8.377, 0.676, 18.634], [4.658, 0.526, 20.766], [8.15, 1.788, 22.345], [10.02, 7.953, 15.088], [1.239, 5.615, 18.634], [4.308, 6.093, 14.886], [6.396, 2.939, 22.774], [5.881, 4.983, 15.207], [6.628, 8.618, 17.294], [9.896, 4.373, 21.242], [9.709, 4.597, 14.632], [4.657, 5.776, 20.76], [9.902, 0.497, 22.719], [1.146, 0.531, 20.761], [4.652, 7.035, 22.342], [2.809, 1.689, 17.984], [2.914, 7.067, 19.024], [9.905, 8.188, 22.772], [8.153, 8.504, 20.959], [4.654, 8.502, 20.953], [6.462, 10.08, 18.98], [8.009, 4.855, 16.973], [4.65, 1.788, 22.345], [7.723, 2.364, 17.94], [4.499, 5.761, 18.595], [8.235, 9.972, 16.998], [6.398, 3.607, 16.915], [4.636, 9.5, 17.174], [1.147, 1.788, 22.344], [9.977, 9.786, 19.116], [1.146, 3.255, 20.952], [1.149, 7.039, 22.338], [0.948, 7.216, 17.403], [1.237, 4.226, 17.149], [2.807, 3.232, 16.39], [6.406, 0.498, 22.716], [4.649, 3.25, 20.95], [2.899, 5.746, 22.704], [9.902, 9.625, 21.245], [8.145, 5.781, 20.761], [2.898, 4.369, 21.24], [8.147, 3.254, 20.954], [1.141, 5.779, 20.759], [7.339, 2.78, 15.244], [2.886, 4.552, 19.2], [3.996, 6.899, 16.748], [9.985, 8.634, 16.842], [8.494, 7.563, 17.734], [2.9, 8.186, 22.77], [5.4, 1.712, 17.073], [4.574, 0.565, 18.459], [9.851, 4.971, 19.085], [6.4, 5.746, 22.718], [6.143, 7.088, 18.483], [6.4, 8.188, 22.775], [2.796, 8.353, 17.538], [6.405, 9.621, 21.248], [8.158, 0.53, 20.763], [1.196, 0.548, 18.624], [7.989, 5.852, 18.637], [6.398, 4.373, 21.244], [2.931, 9.794, 19.108], [9.897, 2.94, 22.772], [2.9, 0.496, 22.712], [8.151, 7.036, 22.346], [2.898, 2.937, 22.77], [10.183, 1.706, 18.245], [1.262, 9.757, 17.047], [1.152, 8.505, 20.948], [9.896, 5.747, 22.714], [2.903, 9.621, 21.245], [2.84, 4.804, 14.971], [9.67, 3.152, 16.395], [0.605, 6.263, 14.043], [8.138, 3.126, 11.845], [4.42, 4.219, 17.202], [2.681, 7.842, 14.127], [7.699, 10.152, 14.25], [7.753, 4.591, 13.555], [1.18, 2.156, 15.245], [5.978, 1.058, 14.8]]}, "structure_after_r2SCAN": {"cell_angstrom": [10.5, 10.5, 28.0], "elements": "O O Si O O O O Si Si O O Si O O O Si O O Si Si Si O O Si O O O Si O O Si Si O O O O O Si Si O O O Si Si O O Si O O Si O O O O O O O O O Si O Si Si O O O O Si Si O O Si O Hf O Hf O Hf Hf O O Hf Hf O O O O Hf O O O O O O O Hf O Hf O Hf O Hf O O Hf O O Hf O O O Hf O Hf O O O O O Hf O O O Hf O O O O Hf Hf O Hf Hf Hf O O O Hf O O O O O Hf O Pr Pr O O O O Pr O Pr", "tags": "0111010001010011100100100000110011000100101011101110101000011010111101111122111211212222112221121111121221112222222211111211121212211212222112221111111111", "positions_angstrom": [[2.293, 9.936, 7.2], [7.817, 1.145, 10.043], [6.953, 8.946, 13.691], [2.285, 2.322, 12.596], [10.026, 10.475, 7.406], [9.409, 6.316, 12.259], [7.614, 9.796, 6.097], [3.198, 8.731, 6.606], [0.568, 2.601, 8.674], [3.585, 1.878, 14.797], [9.346, 1.275, 5.309], [4.786, 10.234, 11.902], [1.461, 1.271, 8.681], [9.196, 4.045, 5.44], [4.548, 3.882, 12.508], [6.886, 5.497, 9.577], [6.582, 8.199, 15.097], [6.15, 9.936, 8.252], [1.002, 10.329, 8.1], [3.737, 2.591, 11.943], [3.392, 6.002, 7.482], [3.493, 7.612, 7.759], [4.704, 1.326, 12.339], [0.441, 7.893, 5.806], [5.853, 1.203, 6.291], [0.282, 7.858, 7.447], [1.754, 5.787, 7.549], [6.083, 5.442, 6.748], [7.394, 7.897, 12.537], [5.615, 10.296, 10.56], [0.398, 6.431, 8.258], [9.341, 2.633, 6.229], [7.807, 6.654, 10.212], [3.625, 2.782, 10.335], [2.081, 8.043, 5.534], [0.166, 2.857, 7.132], [4.703, 9.292, 6.124], [2.982, 4.134, 9.678], [6.062, 10.117, 6.636], [10.09, 9.16, 5.225], [4.591, 6.522, 12.706], [6.029, 2.026, 8.752], [4.478, 5.322, 11.687], [9.2, 10.286, 6.0], [0.974, 9.447, 9.484], [1.484, 3.819, 9.235], [2.304, 9.093, 12.969], [9.614, 5.577, 7.662], [1.841, 10.485, 13.701], [2.151, 1.548, 14.054], [9.814, 2.626, 9.673], [6.267, 6.156, 8.191], [3.053, 5.259, 10.873], [4.55, 5.86, 6.281], [3.347, 9.561, 11.792], [10.116, 6.56, 5.294], [7.469, 5.895, 5.975], [5.995, 3.833, 6.752], [8.076, 2.392, 7.209], [6.439, 0.579, 9.41], [5.466, 9.538, 13.181], [9.087, 5.544, 6.086], [8.301, 2.749, 10.255], [3.85, 4.76, 8.452], [1.193, 8.324, 11.983], [9.38, 8.607, 10.86], [5.699, 5.278, 10.655], [0.437, 8.352, 10.512], [6.465, 2.39, 7.234], [7.635, 4.062, 9.405], [0.541, 6.845, 9.808], [8.514, 7.38, 11.473], [6.381, 4.807, 18.664], [8.464, 0.9, 18.295], [4.737, 0.757, 20.401], [8.229, 2.019, 21.98], [10.029, 8.138, 14.756], [1.313, 5.859, 18.275], [4.349, 6.174, 14.677], [6.475, 3.17, 22.409], [5.974, 5.105, 14.857], [6.73, 8.834, 17.015], [9.975, 4.604, 20.878], [9.869, 4.696, 14.362], [4.736, 6.007, 20.396], [9.982, 0.728, 22.354], [1.225, 0.762, 20.397], [4.731, 7.266, 21.977], [2.889, 1.926, 17.722], [2.98, 7.314, 18.641], [9.984, 8.42, 22.407], [8.232, 8.735, 20.594], [4.733, 8.734, 20.589], [6.535, 10.305, 18.65], [8.071, 5.11, 16.606], [4.729, 2.019, 21.98], [7.808, 2.597, 17.642], [4.579, 6.013, 18.249], [8.308, 10.205, 16.66], [6.467, 3.83, 16.596], [4.736, 9.748, 16.799], [1.226, 2.019, 21.979], [10.063, 9.992, 18.763], [1.226, 3.486, 20.588], [1.228, 7.27, 21.974], [1.029, 7.433, 17.01], [1.296, 4.445, 16.848], [2.857, 3.407, 16.144], [6.485, 0.729, 22.352], [4.728, 3.481, 20.585], [2.978, 5.977, 22.34], [9.981, 9.856, 20.881], [8.224, 6.012, 20.397], [2.977, 4.6, 20.875], [8.226, 3.485, 20.59], [1.22, 6.01, 20.394], [7.464, 2.946, 14.985], [2.971, 4.793, 18.838], [4.147, 7.132, 16.448], [10.055, 8.86, 16.48], [8.591, 7.798, 17.424], [2.979, 8.417, 22.406], [5.458, 1.968, 16.762], [4.648, 0.772, 18.115], [9.925, 5.194, 18.719], [6.479, 5.977, 22.353], [6.248, 7.314, 18.209], [6.479, 8.419, 22.411], [2.872, 8.578, 17.128], [6.484, 9.852, 20.883], [8.237, 0.762, 20.399], [1.274, 0.747, 18.266], [8.066, 6.083, 18.282], [6.477, 4.604, 20.88], [3.009, 9.999, 18.731], [9.976, 3.171, 22.407], [2.979, 0.728, 22.348], [8.23, 7.267, 21.981], [2.978, 3.168, 22.405], [10.261, 1.92, 17.978], [1.332, 9.984, 16.676], [1.231, 8.736, 20.583], [9.975, 5.978, 22.35], [2.982, 9.852, 20.88], [2.825, 4.956, 14.678], [9.728, 3.392, 16.197], [0.69, 6.4, 13.832], [8.076, 3.121, 11.784], [4.474, 4.498, 16.816], [2.702, 8.014, 14.107], [7.72, 10.309, 13.929], [7.872, 4.73, 13.372], [1.18, 2.277, 15.119], [6.05, 1.263, 14.525]]}, "notes_on_the_results": {"known_limit": "Where our DFT code holds a lanthanide's 4f shell in the core, it uses pslibrary's PAW files with an added f projector. That projector was set by agreement with VASP, so a repeat in VASP isn't wholly independent. "}, "run_times": ["melt and quench of 2 cells with the learned potential PET-MAD, 64 runs (154 atoms): 2,975 to 7,373 s each on 4 vCPUs (AMD EPYC, Intel Xeon).", "r²SCAN relaxation in our DFT code, 128 runs (154 atoms): 126 to 710 s each on 16 vCPUs (AMD EPYC, Intel Xeon).", "HSE06 single point in our DFT code, 4 runs (154 atoms): 412 to 942 s each on 16 vCPUs (AMD EPYC, Intel Xeon)."]}